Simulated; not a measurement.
{"formula": "In3TaO7", "space_group": "P-1", "property": "electric field gradients and quadrupole couplings", "method": {"name": "r²SCAN", "program": "dft", "known_error": "In our tests on 74 crystals, 83 quadrupole couplings of various elements lay typically 10% from the measured ones, and within 25% four times in five, though small ones can be far off."}, "notes": ["The gradients are for atoms at rest. Vzz is the tensor's principal value of largest size. A coupling is the size of eQVzz/h, for the isotope's tabulated quadrupole moment Q (Stone, IAEA, INDC(NDS)-0833, 2021). A site's number counts its element's sites in the structure's order.", "Spin–orbit coupling is left out, which can move the gradients at and beside In and Ta. In our tests it moved some heavy elements' by next to nothing, and Bi's in Bi₂Se₃ by over half.", "The remaining notes are on the crystal's structure and ground state.", "The gap of an oxide of Zn, Cd, In or tetravalent Sn in r²SCAN is often half the real one."], "caution": "Some of these results are doubtful; see the notes after them.", "values": {"sites": {"In1": {"Vzz_1e21_V_per_m2": -17.9, "asymmetry": 0.19, "Vzz_axis": "towards a neighbouring O", "isotope": "115In", "quadrupole_coupling_size_MHz": 333, "highest_NQR_line_MHz": 55.4}, "In2": {"Vzz_1e21_V_per_m2": -12.6, "asymmetry": 0.99, "isotope": "115In", "quadrupole_coupling_size_MHz": 236, "highest_NQR_line_MHz": 36.0}, "In3": {"Vzz_1e21_V_per_m2": -10.5, "asymmetry": 0.51, "Vzz_axis": "towards a neighbouring O", "isotope": "115In", "quadrupole_coupling_size_MHz": 195, "highest_NQR_line_MHz": 31.8}, "Ta1": {"Vzz_1e21_V_per_m2": 55.9, "asymmetry": 0.36, "isotope": "181Ta", "quadrupole_coupling_size_MHz": 4283, "highest_NQR_line_MHz": 906}, "Ta2": {"Vzz_1e21_V_per_m2": 23.5, "asymmetry": 0.71, "isotope": "181Ta", "quadrupole_coupling_size_MHz": 1798, "highest_NQR_line_MHz": 365}, "O1": {"Vzz_1e21_V_per_m2": 1.12, "asymmetry": 0.65, "isotope": "17O", "quadrupole_coupling_size_MHz": 0.693, "highest_NQR_line_MHz": 0.194}, "O2": {"Vzz_1e21_V_per_m2": 2.91, "asymmetry": 0.97, "isotope": "17O", "quadrupole_coupling_size_MHz": 1.8, "highest_NQR_line_MHz": 0.479}, "O3": {"Vzz_1e21_V_per_m2": -1.56, "asymmetry": 0.93, "isotope": "17O", "quadrupole_coupling_size_MHz": 0.966, "highest_NQR_line_MHz": 0.258}, "O4": {"Vzz_1e21_V_per_m2": 4.39, "asymmetry": 0.21, "isotope": "17O", "quadrupole_coupling_size_MHz": 2.72, "highest_NQR_line_MHz": 0.808}, "O5": {"Vzz_1e21_V_per_m2": -2.45, "asymmetry": 0.86, "isotope": "17O", "quadrupole_coupling_size_MHz": 1.51, "highest_NQR_line_MHz": 0.41}, "O6": {"Vzz_1e21_V_per_m2": -2.23, "asymmetry": 0.95, "isotope": "17O", "quadrupole_coupling_size_MHz": 1.38, "highest_NQR_line_MHz": 0.367}, "O7": {"Vzz_1e21_V_per_m2": 1.85, "asymmetry": 0.94, "isotope": "17O", "quadrupole_coupling_size_MHz": 1.14, "highest_NQR_line_MHz": 0.306}}}, "structure": {"cell": {"a": 6.223, "b": 6.208, "c": 7.402, "alpha": 89.04, "beta": 73.77, "gamma": 81.52}, "sites": [["In", "2i", 0.0059, 0.536, 0.2541], ["In", "2i", 0.4524, 0.2628, 0.8995], ["In", "2i", 0.468, 0.2737, 0.3813], ["Ta", "1a", 0, 0, 0], ["Ta", "1b", 0, 0, 0.5], ["O", "2i", 0.0533, 0.9033, 0.2358], ["O", "2i", 0.0576, 0.2922, 0.0301], ["O", "2i", 0.0913, 0.2907, 0.4412], ["O", "2i", 0.3195, 0.901, 0.4732], ["O", "2i", 0.3409, 0.4368, 0.6693], ["O", "2i", 0.3558, 0.4787, 0.1609], ["O", "2i", 0.3571, 0.933, 0.8883]], "relaxed_in": "r²SCAN", "starting_structure": "a calculated one from the Alexandria database"}, "ground_state": {"method": "r²SCAN", "program": "dft", "energy_above_hull_meV_per_atom": 99, "magnetic_order": "none"}, "notes_on_the_results": {"notes": ["By Löwdin's projections, In1's p orbital along the axis of Vzz holds 0.40 electrons, and the two across it 0.38 each on average; In2's p orbital along the axis of Vzz holds 0.39 electrons, and the two across it 0.36 each on average; In3's p orbital along the axis of Vzz holds 0.39 electrons, and the two across it 0.37 each on average. These counts move charge from anions to cations, so they compare only between sites with like neighbours, and to about 0.03 electron. In our tests an imbalance of under 0.2 electron followed the gradient poorly.", "Where the asymmetry is near 1, Vzz's sign and axis say little.", "The remaining notes are on the crystal's structure and ground state.", "Learned potentials relaxed some other structures of this formula and put them higher, and DFT didn't calculate them, so one may still be lower."]}, "run_times": {"this_property": ["r²SCAN single point with electric field gradients (22 atoms, 144 k-points): 10 s on 16 vCPUs (AMD EPYC).", "r²SCAN single point (22 atoms, 144 k-points): 18 s on 16 vCPUs (AMD EPYC).", "Together these used 7.5 vCPU-minutes."]}}